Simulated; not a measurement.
{"series": "Capture at the levels of Hg_Ga in β-Ga₂O₃", "what_changes": "the charge", "about": "These values are gathered from the members' own records, and the series may have further members that aren't given here. A pair of members is compared in the methods that have both. The methods disagree on it if two put it in opposite orders, each by more than any stated margin, and it's otherwise too close to tell if one is within that margin. Signs are counted likewise. A percentage is null where the mean size is within the margin. Agreement between methods doesn't show that they're right.", "quantities": [{"quantity": "the level above the valence band, in eV", "methods_and_checks": ["DFT, in supercells of 120 to 224 sites, with the screened hybrid HSE06, r²SCAN with 1/ε∞ of exact exchange (DD-r²SCAN), the middle-range hybrid HISS and plain r²SCAN. Each has its own band edges and its own curves, along the line between the two charges' minima. A small v is a vacancy. HSE06's levels passed their lab check, missing 55 measured ones, mostly in Si, Ge and GaN, by 0.13 eV on average (10% of the gap), while HISS's and r²SCAN's failed it. HSE06's differences within a host missed by 0.14 eV, nearly their own mean size, its only three in oxides were about 0.4 eV too shallow, and no gate oxide or silicon nitride was checked."], "members": [{"member": "(+1/0)", "note": "It lies on site 2 of Ga's 2 kinds (6 O at a mean 2.00 Å in the crystal).", "HSE06": 1.13, "DD-r²SCAN": 1.72, "HISS": 1.54, "r²SCAN": 0.52}, {"member": "(0/-1)", "note": "It lies on site 2 of Ga's 2 kinds (6 O at a mean 2.00 Å in the crystal).", "HSE06": 1.63, "DD-r²SCAN": 2.21, "HISS": 2.08, "r²SCAN": 1.02}], "agreement": {"margin": 0.03, "all methods": {"on_each_member's_sign": {"agree": 2, "disagree": 0}, "on_each_pair's_order": {"disagree": 0}}, "DD-r²SCAN against HSE06": {"on_each_member's_sign": {"agree": 2, "disagree": 0}, "on_each_pair's_order": {"disagree": 0}, "mean_difference": 0.585, "mean_absolute_difference_as_percent_of_the_mean_size": 42.4, "mean_absolute_difference_in_changes_between_members_as_percent_of_their_mean_size": 2.0}, "HISS against HSE06": {"on_each_member's_sign": {"agree": 2, "disagree": 0}, "on_each_pair's_order": {"disagree": 0}, "mean_difference": 0.43, "mean_absolute_difference_as_percent_of_the_mean_size": 31.2, "mean_absolute_difference_in_changes_between_members_as_percent_of_their_mean_size": 8.0}, "r²SCAN against HSE06": {"on_each_member's_sign": {"agree": 2, "disagree": 0}, "on_each_pair's_order": {"disagree": 0}, "mean_difference": -0.61, "mean_absolute_difference_as_percent_of_the_mean_size": 44.2, "mean_absolute_difference_in_changes_between_members_as_percent_of_their_mean_size": 0.0}}}, {"quantity": "the mean of the two charges' relaxation energies, in eV", "methods_and_checks": ["DFT, in supercells of 120 to 224 sites, with the screened hybrid HSE06, r²SCAN with 1/ε∞ of exact exchange (DD-r²SCAN), the middle-range hybrid HISS and plain r²SCAN. Each has its own band edges and its own curves, along the line between the two charges' minima. A small v is a vacancy. These missed their lab check: 20 in HSE06, mostly in GaN, were too large by 0.17 eV on average (53% of their mean), as an offset and not a factor, though changes within a host were good to 28%."], "members": [{"member": "(+1/0)", "note": "It lies on site 2 of Ga's 2 kinds (6 O at a mean 2.00 Å in the crystal). r²SCAN's rests on an extended curve.", "HSE06": 0.83, "DD-r²SCAN": 0.88, "HISS": 0.93, "r²SCAN": 0.7}, {"member": "(0/-1)", "note": "It lies on site 2 of Ga's 2 kinds (6 O at a mean 2.00 Å in the crystal).", "HSE06": 0.98, "DD-r²SCAN": 1.05, "r²SCAN": 0.82}]}, {"quantity": "the classical barrier to capturing an electron, in eV, where the level is in the gap and the curves give one under 2.5", "methods_and_checks": ["DFT, in supercells of 120 to 224 sites, with the screened hybrid HSE06, r²SCAN with 1/ε∞ of exact exchange (DD-r²SCAN), the middle-range hybrid HISS and plain r²SCAN. Each has its own band edges and its own curves, along the line between the two charges' minima. A small v is a vacancy. These missed their lab check: half of 16 in HSE06 were 0.12 to 2.3 eV where the measured activation energy is under 0.09, so a high one doesn't show that the real capture is slow."], "members": [{"member": "(+1/0)", "note": "It lies on site 2 of Ga's 2 kinds (6 O at a mean 2.00 Å in the crystal). HSE06's and r²SCAN's rest on an extended curve."}, {"member": "(0/-1)", "note": "It lies on site 2 of Ga's 2 kinds (6 O at a mean 2.00 Å in the crystal)."}]}, {"quantity": "the classical barrier to capturing a hole, in eV, where the level is in the gap and the curves give one under 2.5", "methods_and_checks": ["DFT, in supercells of 120 to 224 sites, with the screened hybrid HSE06, r²SCAN with 1/ε∞ of exact exchange (DD-r²SCAN), the middle-range hybrid HISS and plain r²SCAN. Each has its own band edges and its own curves, along the line between the two charges' minima. A small v is a vacancy. These missed their lab check: half of 16 in HSE06 were 0.12 to 2.3 eV where the measured activation energy is under 0.09, so a high one doesn't show that the real capture is slow."], "members": [{"member": "(+1/0)", "note": "It lies on site 2 of Ga's 2 kinds (6 O at a mean 2.00 Å in the crystal). r²SCAN's rests on an extended curve.", "HSE06": 0.04, "r²SCAN": 0.01}, {"member": "(0/-1)", "note": "It lies on site 2 of Ga's 2 kinds (6 O at a mean 2.00 Å in the crystal). HSE06's, DD-r²SCAN's, HISS's and r²SCAN's rest on an extended curve.", "r²SCAN": 0.03}]}]}